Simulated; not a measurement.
{"subject": "Diffusion of C along the coincidence interface of Mo(110) with β-Si3N4(0001)", "series": ["Solutes and the host's own atoms diffusing along the coincidence interface of Mo(110) with β-Si3N4(0001), in which the moving element changes", "Diffusion of C along interfaces of Mo (bcc), in which the liner or cap changes"], "method": "Plane-wave PAW r²SCAN, at a cutoff of 510 eV, with no spin–orbit coupling, zero-point energy, tunnelling or entropy. The periodic cell has 202 sites and one defect, 7.7 Å from its images. Its size is fixed, as are the atoms at its second interface, 13.0 Å away through the Mo and 12.1 Å on the other side. The perfect crystal's cell has 128 sites, and meshes that are about as dense. A learned potential proposed the defect's forms and the hops between them, some of several atoms at once, from 4.5 Å into the Mo, where heights are negative, to 1.0 Å beyond the interface. The guest wasn't tried on the sites of the Si3N4 or inside that, where it may lie lower. An optimiser of ours then relaxed on r²SCAN's forces the forms that might be lowest, and the forms and saddles of the lowest routes, aiming at 0.03 eV/Å, on 3 k-points and with a Gaussian smearing of 0.25 eV. Those runs had no spin. For some lesser hop it found only a path that stays under the route's top, and no saddle. Hops in which atoms pass from site to site in a ring round the cell were left out. Each relaxed hop was traced from end to end, in steps that move no atom by more than about 1 Å, so a short one may have no points but its ends and its top. No frequencies were calculated. Each energy is a single point on 24 k-points, with a search for lower electronic states, extrapolated from a smearing of 0.15 eV. There the program solves a few k-points and interpolates to the rest, and the search's trials take a coarser mesh. The other methods are such single points on r²SCAN's deciding structures, on 24 k-points, scaled to their own volume of Mo: PBEsol (480 eV, lengths × 0.9932) and RPBE (480 eV, lengths × 1.008). Lengths, charges and moments are r²SCAN's. A route is a chain of hops that carries C on without end, at least partly along the named direction, and its migration barrier is its highest point over that defect's lowest form. Each activation energy counts from the lowest state in its own cell, so where the interface binds the mover it can have a higher one than the crystal and still carry more. An activation energy adds the cost of forming that defect from the lowest state of C in the same cell, with the host's atoms taken from or given to the perfect crystal. C was made to travel only as an interstitial.", "known_errors": "In random cases without a gap, a second search, twice as hard and on another potential, changed the easiest direction's value by 0.03 eV on average (2% of the mean value), and by over 0.1 eV in 4 of 32, and the other direction's by 0.02 eV on average (1% of the mean value), and by over 0.1 eV in 3 of 32. In tests, mostly of metals' grain boundaries, a new search in a cell of about twice the area changed the easiest direction's value by 0.15 eV on average (8% of the mean value), and by over 0.1 eV in 7 of 12, and the other direction's by 0.13 eV on average (6% of the mean value), and by over 0.1 eV in 3 of 11. One ordered boundary or interface at 0 K isn't a real one, which is more disordered and has many routes.", "lab_check": "This sort missed its lab check, of activation energies along wires' interfaces. Differences between liners or caps were off by 0.39 eV, or 128% of their measured size. Real liners and caps are often amorphous, and ours are crystals.", "clean_interface": {"method": "r²SCAN", "surface_cells_of_wire_and_partner": [15, 2], "angle_between_their_shortest_lattice_vectors_deg": 19.5, "wire_strain_percent": 0, "partner_principal_strains_percent": [3.6, 1.5], "wire_thickness_A": 13.0, "partner_thickness_A": 12.1, "wire_atoms_in_a_full_layer": 15, "wire_atoms_added_at_the_interface": 0, "wires_outer_layers": [{"atoms": 15, "spacing_from_the_partners_first_layer_A": 1.93}], "pairs_across_the_interface": {"Mo-N": {"shortest_A": 2.11, "within_2.7_A": {"pairs_per_nm2": 15.2, "mean_A": 2.3}}, "Mo-Si": {"shortest_A": 2.39, "within_3.18_A": {"pairs_per_nm2": 18.0, "mean_A": 2.68}}}, "work_of_parting_one_layer_within_the_wire_J_m2": 5.85, "found_by": "learned potentials' searches over translations and the number of the wire's atoms, with the lowest forms relaxed in r²SCAN. The orientation and termination were chosen, and the interface was kept sharp."}, "doubts": ["Some of these results are doubtful; see the notes after them."], "in_the_perfect_crystal": [{"defect": "C on a site", "searched": {"PET-MAD": {"starts": 5, "forms": 1}, "r²SCAN": {"forms": 1}}, "forms": [{"form": "A", "C": {"neighbours_A": {"Mo": [2.12, 2.12, 2.12, 2.12, 2.12]}, "next_atom_beyond_those_A": 3.42, "Voronoi_volume_A3": 13.0, "from_the_nearest_Mo_site_A": 1.31, "Bader_charge_e": -1.35}, "over_the_lowest_form_eV": {"r²SCAN": 0.0}}], "lowest_form_over_the_lowest_state_of_C_here_eV": {"r²SCAN": 1.39, "PBEsol": 1.29, "RPBE": 1.24}}, {"defect": "C as an interstitial", "searched": {"PET-MAD": {"starts": 18, "forms": 1, "paths": 9}, "r²SCAN": {"forms": 1, "paths": 1}}, "forms": [{"form": "A", "C": {"neighbours_A": {"Mo": [1.94, 1.94, 2.18, 2.18, 2.18, 2.18]}, "next_atom_beyond_those_A": 3.54, "Voronoi_volume_A3": 9.2, "Bader_charge_e": -1.55}, "over_the_lowest_form_eV": {"r²SCAN": 0.0}}], "lowest_form_over_the_lowest_state_of_C_here_eV": {"r²SCAN": 0.0, "PBEsol": 0.0, "RPBE": 0.0}, "main_hops": [{"hop": 1, "between_forms": ["A", "A"], "atoms_that_move_A": [["C", 1.58]], "C_at_the_top": {"neighbours_A": {"Mo": [1.98, 1.99, 1.99, 1.99]}, "next_atom_beyond_those_A": 2.82, "Voronoi_volume_A3": 10.2, "Bader_charge_e": -1.39}, "top_over_its_two_ends_eV": {"r²SCAN": [1.32, 1.32]}, "top_over_the_lowest_form_eV": {"r²SCAN": 1.32}}], "lowest_route_in_any_direction": {"hops_in_a_repeat": 2, "repeat_A": 3.15, "highest_hop": 1, "migration_barrier_eV": {"r²SCAN": 1.32, "PBEsol": 1.33, "RPBE": 1.24}}}], "at_the_interface": [{"defect": "C on a site", "searched": {"PET-MAD": {"starts": 46, "forms": 30}, "r²SCAN": {"forms": 1}}, "forms": [{"form": "A", "C": {"height_A": -1.85, "neighbours_A": {"Mo": [2.01, 2.11, 2.13, 2.17, 2.17]}, "next_atom_beyond_those_A": 3.36, "Voronoi_volume_A3": 13.9, "from_the_nearest_Mo_site_A": 1.29, "Bader_charge_e": -1.37}, "over_the_lowest_form_eV": {"r²SCAN": 0.0}}]}, {"defect": "C as an interstitial", "searched": {"PET-MAD": {"starts": 224, "forms": 154, "paths": 687}, "r²SCAN": {"forms": 28, "paths": 23, "further_tops_looked_at": 11}}, "forms": [{"form": "A", "C": {"height_A": -1.83, "neighbours_A": {"Mo": [1.99, 2.04, 2.17, 2.18, 2.18, 2.22]}, "next_atom_beyond_those_A": 3.04, "Voronoi_volume_A3": 9.7, "Bader_charge_e": -1.54}, "atoms_between_sites": ["C", "Si"], "host_atoms_well_off_their_sites": 1, "over_the_lowest_form_eV": {"r²SCAN": 0.0}}, {"form": "B", "C": {"height_A": -1.97, "neighbours_A": {"Mo": [1.95, 1.99, 2.16, 2.17, 2.19, 2.2]}, "next_atom_beyond_those_A": 3.18, "Voronoi_volume_A3": 9.5, "Bader_charge_e": -1.55}, "atoms_between_sites": ["C", "Si"], "host_atoms_well_off_their_sites": 1, "over_the_lowest_form_eV": {"r²SCAN": 0.55}}, {"form": "C", "C": {"height_A": -2.02, "neighbours_A": {"Mo": [1.96, 2.02, 2.09, 2.11, 2.2, 2.22]}, "next_atom_beyond_those_A": 3.16, "Voronoi_volume_A3": 9.3, "Bader_charge_e": -1.53}, "atoms_between_sites": ["C", "Si"], "host_atoms_well_off_their_sites": 1, "over_the_lowest_form_eV": {"r²SCAN": 0.72}}, {"form": "D", "C": {"height_A": -2.03, "neighbours_A": {"Mo": [1.95, 2.02, 2.08, 2.14, 2.14, 2.22]}, "next_atom_beyond_those_A": 3.2, "Voronoi_volume_A3": 9.2, "Bader_charge_e": -1.5}, "atoms_between_sites": ["C", "Si"], "host_atoms_well_off_their_sites": 1, "over_the_lowest_form_eV": {"r²SCAN": 0.75}}, {"form": "E", "C": {"height_A": -0.95, "neighbours_A": {"Mo": [1.95, 1.98, 2.09, 2.12, 2.18]}, "next_atom_beyond_those_A": 2.8, "Voronoi_volume_A3": 10.6, "Bader_charge_e": -1.4}, "atoms_between_sites": ["C", "Si"], "host_atoms_well_off_their_sites": 1, "over_the_lowest_form_eV": {"r²SCAN": 0.82}}, {"form": "F", "C": {"height_A": -1.98, "neighbours_A": {"Mo": [1.96, 1.99, 2.14, 2.17, 2.19, 2.21]}, "next_atom_beyond_those_A": 3.05, "Voronoi_volume_A3": 9.4, "Bader_charge_e": -1.52}, "atoms_between_sites": ["C", "Si"], "host_atoms_well_off_their_sites": 1, "over_the_lowest_form_eV": {"r²SCAN": 0.84}}, {"form": "G", "C": {"height_A": -2.01, "neighbours_A": {"Mo": [1.95, 1.98, 2.13, 2.13, 2.17, 2.23]}, "next_atom_beyond_those_A": 2.97, "Voronoi_volume_A3": 9.3, "Bader_charge_e": -1.52}, "atoms_between_sites": ["C", "Si"], "host_atoms_well_off_their_sites": 1, "over_the_lowest_form_eV": {"r²SCAN": 1.01}}, {"form": "H", "C": {"height_A": -1.96, "neighbours_A": {"Mo": [1.97, 2.01, 2.11, 2.14, 2.2, 2.26]}, "next_atom_beyond_those_A": 3.33, "Voronoi_volume_A3": 9.5, "Bader_charge_e": -1.56}, "atoms_between_sites": ["C", "Si"], "host_atoms_well_off_their_sites": 1, "over_the_lowest_form_eV": {"r²SCAN": 1.1}}, {"form": "I", "C": {"height_A": -1.91, "neighbours_A": {"Mo": [1.95, 1.99, 2.15, 2.17, 2.19, 2.29]}, "next_atom_beyond_those_A": 3.1, "Voronoi_volume_A3": 9.5, "Bader_charge_e": -1.54}, "atoms_between_sites": ["C", "Si"], "host_atoms_well_off_their_sites": 1, "over_the_lowest_form_eV": {"r²SCAN": 1.25}}, {"form": "J", "C": {"height_A": -2.08, "neighbours_A": {"Mo": [1.92, 1.99, 2.1, 2.15, 2.16, 2.2]}, "next_atom_beyond_those_A": 3.14, "Voronoi_volume_A3": 9.1, "Bader_charge_e": -1.52}, "atoms_between_sites": ["C", "Si"], "host_atoms_well_off_their_sites": 1, "over_the_lowest_form_eV": {"r²SCAN": 1.34}}, {"form": "K", "C": {"height_A": -1.96, "neighbours_A": {"Mo": [1.93, 1.99, 2.13, 2.16, 2.17, 2.18]}, "next_atom_beyond_those_A": 2.7, "Voronoi_volume_A3": 9.2, "Bader_charge_e": -1.49}, "atoms_between_sites": ["C", "Si"], "host_atoms_well_off_their_sites": 1, "over_the_lowest_form_eV": {"r²SCAN": 1.48}}, {"form": "L", "C": {"height_A": -1.06, "neighbours_A": {"Mo": [1.95, 1.99, 2.04], "Si": [2.04]}, "next_atom_beyond_those_A": 2.26, "Voronoi_volume_A3": 9.2, "Bader_charge_e": -1.66}, "atoms_between_sites": ["C", "Si"], "host_atoms_well_off_their_sites": 1, "over_the_lowest_form_eV": {"r²SCAN": 1.56}}, {"form": "M", "C": {"height_A": -2.04, "neighbours_A": {"Mo": [1.92, 1.95, 2.14, 2.18, 2.2, 2.21]}, "next_atom_beyond_those_A": 3.51, "Voronoi_volume_A3": 9.3, "Bader_charge_e": -1.55}, "atoms_between_sites": ["C", "Si", "Si"], "host_atoms_well_off_their_sites": 1, "over_the_lowest_form_eV": {"r²SCAN": 1.71}}], "main_hops": [{"hop": 1, "between_forms": ["C", "I"], "atoms_that_move_A": [["C", 1.62]], "C_at_the_top": {"height_A": -1.84, "neighbours_A": {"Mo": [1.95, 1.98, 2.02, 2.13]}, "next_atom_beyond_those_A": 2.67, "Voronoi_volume_A3": 10.4, "Bader_charge_e": -1.38}, "top_over_its_two_ends_eV": {"r²SCAN": [1.42, 0.89]}, "top_over_the_lowest_form_eV": {"r²SCAN": 2.14}}, {"hop": 2, "between_forms": ["K", "B"], "atoms_that_move_A": [["C", 1.6]], "C_at_the_top": {"height_A": -1.94, "neighbours_A": {"Mo": [1.97, 1.99, 2.04, 2.04]}, "next_atom_beyond_those_A": 2.65, "Voronoi_volume_A3": 10.2, "Bader_charge_e": -1.36}, "top_over_its_two_ends_eV": {"r²SCAN": [0.73, 1.65]}, "top_over_the_lowest_form_eV": {"r²SCAN": 2.21}}, {"hop": 3, "between_forms": ["B", "G"], "atoms_that_move_A": [["C", 2.04]], "C_at_the_top": {"height_A": -1.97, "neighbours_A": {"Mo": [1.94, 1.98, 2.16, 2.31, 2.41]}, "next_atom_beyond_those_A": 2.78, "Voronoi_volume_A3": 10.9, "Bader_charge_e": -1.33}, "top_over_its_two_ends_eV": {"r²SCAN": [1.67, 1.21]}, "top_over_the_lowest_form_eV": {"r²SCAN": 2.22}}, {"hop": 4, "between_forms": ["G", "L"], "atoms_that_move_A": [["C", 1.61]], "C_at_the_top": {"height_A": -1.43, "neighbours_A": {"Mo": [1.97, 1.98, 2.05, 2.05]}, "next_atom_beyond_those_A": 2.48, "Voronoi_volume_A3": 10.0, "Bader_charge_e": -1.36}, "top_over_its_two_ends_eV": {"r²SCAN": [1.21, 0.66]}, "top_over_the_lowest_form_eV": {"r²SCAN": 2.22}}, {"hop": 5, "between_forms": ["J", "D"], "atoms_that_move_A": [["C", 1.63]], "C_at_the_top": {"height_A": -1.93, "neighbours_A": {"Mo": [1.98, 1.99, 2.0, 2.11, 2.39]}, "next_atom_beyond_those_A": 2.73, "Voronoi_volume_A3": 10.0, "Bader_charge_e": -1.35}, "top_over_its_two_ends_eV": {"r²SCAN": [0.92, 1.51]}, "top_over_the_lowest_form_eV": {"r²SCAN": 2.26}}, {"hop": 6, "between_forms": ["F", "M"], "atoms_that_move_A": [["C", 2.1]], "C_at_the_top": {"height_A": -1.95, "neighbours_A": {"Mo": [1.93, 1.95]}, "next_atom_beyond_those_A": 2.26, "Voronoi_volume_A3": 11.0, "Bader_charge_e": -1.35}, "top_over_its_two_ends_eV": {"r²SCAN": [1.48, 0.61]}, "top_over_the_lowest_form_eV": {"r²SCAN": 2.32}}, {"hop": 7, "between_forms": ["H", "J"], "atoms_that_move_A": [["C", 2.01]], "C_at_the_top": {"height_A": -1.88, "neighbours_A": {"Mo": [1.94, 2.02, 2.16]}, "next_atom_beyond_those_A": 2.49, "Voronoi_volume_A3": 11.2, "Bader_charge_e": -1.28}, "top_over_its_two_ends_eV": {"r²SCAN": [1.24, 1.01]}, "top_over_the_lowest_form_eV": {"r²SCAN": 2.34}}, {"hop": 8, "between_forms": ["M", "E"], "atoms_that_move_A": [["C", 1.59]], "C_at_the_top": {"height_A": -1.54, "neighbours_A": {"Mo": [1.96, 1.98, 2.0, 2.01]}, "next_atom_beyond_those_A": 2.72, "Voronoi_volume_A3": 10.8, "Bader_charge_e": -1.38}, "top_over_its_two_ends_eV": {"r²SCAN": [0.69, 1.59]}, "top_over_the_lowest_form_eV": {"r²SCAN": 2.4}}], "lowest_route_along_[-111]": {"hops_in_a_repeat": 18, "repeat_A": {"[-111]": 13.64, "[1-12]": 7.72}, "highest_hop": 8, "migration_barrier_eV": {"r²SCAN": 2.4, "PBEsol": 2.48, "RPBE": 2.27}}, "lowest_route_along_[1-12]": {"hops_in_a_repeat": 9, "repeat_A": {"[-111]": 0.0, "[1-12]": 7.72}, "highest_hop": 4, "migration_barrier_eV": {"r²SCAN": 2.22, "PBEsol": 2.2, "RPBE": 2.08}}}], "no_result": "These searches give no activation energy along the interface, since its energies there include the clean cell's own gain.", "notes_on_the_results": {"doubts": ["For C as an interstitial, at the interface: its lowest form also has Si of the clean cell over 0.7 Å from any site, as when the guest pushes an atom aside or takes its place, or the other material flexes. The relaxed hops of its routes don't pass that form, so its barriers assume equilibrium between the forms, and leaving it may take more."]}, "run_times": ["search for forms and paths on the learned potential PET-MAD, 13 runs (128 to 203 atoms): 2 to 1,015 s each on 8 vCPUs (AMD EPYC, Intel Xeon).", "search for forms and paths on the learned potential PET-MAD (203 atoms): 13,005 s on 16 vCPUs (AMD EPYC).", "r²SCAN relaxations of forms, paths and saddles in the DFT code, 71 runs (128 to 203 atoms): 200 to 11,276 s each on 8 vCPUs (AMD EPYC, Intel Xeon).", "r²SCAN single point, with a search for lower electronic states, in the DFT code, 25 runs (128 to 203 atoms): 37 to 60 s each on one H100.", "PBEsol stresses of the perfect crystal, for its lattice, in the DFT code (1 atoms): 5 s on 16 vCPUs (AMD EPYC).", "PBEsol single point, with a search for lower electronic states, in the DFT code, 9 runs (128 to 203 atoms): 28 to 35 s each on one H100.", "RPBE stresses of the perfect crystal, for its lattice, in the DFT code (1 atoms): 4 s on 16 vCPUs (AMD EPYC).", "RPBE single point, with a search for lower electronic states, in the DFT code, 9 runs (128 to 203 atoms): 18 to 33 s each on one H100.", "r²SCAN single point, with a search for lower electronic states, in the DFT code (202 atoms): 45 s on one H200.", "PBEsol single point, with a search for lower electronic states, in the DFT code (202 atoms): 24 s on one H200.", "RPBE single point, with a search for lower electronic states, in the DFT code (202 atoms): 27 s on one H200.", "r²SCAN single point, with a search for lower electronic states, in the DFT code (128 atoms): 387 s on 16 vCPUs (AMD EPYC).", "PBEsol single point, with a search for lower electronic states, in the DFT code (128 atoms): 217 s on 16 vCPUs (AMD EPYC).", "RPBE single point, with a search for lower electronic states, in the DFT code (128 atoms): 160 s on 16 vCPUs (AMD EPYC)."]}